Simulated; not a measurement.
{"formula": "MnCoGe", "space_group": "P3m1", "property": "relaxed structure and formation energy", "method": {"name": "r²SCAN", "program": "dft", "known_error": "On magnetic metals in our tests, it missed measured formation enthalpies by 0.08 eV per atom and volumes by 2% on average."}, "notes": ["A learned potential took the relaxation's first steps, and DFT finished it. No distortion of lower symmetry was looked for, except any that an order of spins or orbitals brings, so the crystal may be unstable against one.", "The hull is built from a list of measured and predicted phases of these elements, in the same method. Most of those were relaxed by a learned potential and then loosely by DFT, which in a few left the potential's cell as it was.", "In our tests the cohesive energies of 22 transition metals missed by 0.4 eV per atom on average, and a compound carries its elements' errors in proportion.", "The states at the Fermi level are averaged over about 0.1 eV.", "A label such as Mn1 counts that element's sites, in the structure's order.", "The formation energy is relative to antiferromagnetic δ-Mn (lower in r²SCAN than its usual form), ferromagnetic fcc Co (lower in r²SCAN than its usual form) and diamond Ge.", "r²SCAN puts the magnetic metals Cr, Fe and Co too low in energy beside many of their compounds, so one that has been made can seem unstable, most of all where that element is among its competing phases. In our tests, the formation energies of CoSb, Co₂P, Zr₂Co, HfCo₂, FeGe, FeSi and Cr₃Si lay about 0.1 to 0.2 eV per atom above measured ones, but those of Pt's alloys with Cr or Fe (CrPt₃, FePt, FePt₃ and Fe₃Pt) lay about as far below.", "r²SCAN can give a metal moments that are too large, or that the real one lacks, and can choose the wrong order.", "r²SCAN's large moments on Mn made several metals' volumes over 5% too large in our tests."], "caution": "Some of these results are doubtful; see the notes after them.", "structure": {"cell": {"a": 4.05, "c": 5.414}, "sites": [["Mn", "1a", 0, 0, 0], ["Mn", "1a", 0, 0, 0.4982], ["Co", "1b", "1/3", "2/3", 0.2178], ["Co", "1c", "2/3", "1/3", 0.7159], ["Ge", "1b", "1/3", "2/3", 0.7556], ["Ge", "1c", "2/3", "1/3", 0.26]], "relaxed_in": "r²SCAN", "before_relaxation": {"source": "a calculated one from the Materials Project", "space_group": "P6_3/mmc", "cell": {"a": 4.091, "c": 5.144}, "sites": [["Mn", "2a", 0, 0, 0], ["Co", "2c", "1/3", "2/3", 0.25], ["Ge", "2d", "1/3", "2/3", 0.75]]}}, "values": {"formation_energy_eV_per_atom": -0.176, "energy_above_hull_meV_per_atom": 66, "cohesive_energy_eV_per_atom": 4.12, "band_gap_eV": 0.0, "states_at_fermi_level_per_eV_per_atom": 0.35, "unenhanced_sommerfeld_coefficient_mJ_per_K2_per_mol_of_atoms": 0.83, "density_g_per_cm3": 8.05, "volume_Å3_per_atom": 12.82, "magnetic_order": "antiferromagnetic", "kind_of_order_is_decided_in_this_method": false, "net_moment_μB_per_formula_unit": 0.0, "dimensions_of_bonding": 3, "is_polar": true, "nearest_neighbours_Å": {"Co–Ge": 2.35, "Mn–Co": 2.62}, "neighbours": {"Mn1": "6 Co (3 at 2.62 and 3 at 2.80 Å), 6 Ge (3 at 2.69 and 3 at 2.73 Å) and 2 Mn at 2.70 and 2.72 Å", "Mn2": "6 Co (3 at 2.62 and 3 at 2.79 Å), 6 Ge (3 at 2.67 and 3 at 2.72 Å) and 2 Mn at 2.70 and 2.72 Å", "Co1": "5 Ge (3 at 2.35, 1 at 2.50 and 1 at 2.91 Å) and 6 Mn (3 at 2.62 and 3 at 2.79 Å)", "Co2": "5 Ge (3 at 2.35, 1 at 2.47 and 1 at 2.95 Å) and 6 Mn (3 at 2.62 and 3 at 2.80 Å)", "Ge1": "5 Co (3 at 2.35, 1 at 2.50 and 1 at 2.91 Å) and 6 Mn (3 at 2.69 and 3 at 2.72 Å)", "Ge2": "5 Co (3 at 2.35, 1 at 2.47 and 1 at 2.95 Å) and 6 Mn (3 at 2.67 and 3 at 2.73 Å)"}, "shortest_distances_of_other_pairs_Å": {"Ge–Ge": 3.56, "Co–Co": 3.57}, "lowest_mixture_of_other_formulas": [{"formula": "Co2MnGe", "space_group": "Fm-3m", "share_of_atoms": 0.667, "formation_energy_eV_per_atom": -0.272, "structure_is_from": "the Materials Project"}, {"formula": "Mn5Ge3", "space_group": "P6_3/mcm", "share_of_atoms": 0.267, "formation_energy_eV_per_atom": -0.193, "structure_is_from": "the Materials Project"}, {"formula": "Ge", "share_of_atoms": 0.067}], "energy_above_that_mixture_meV_per_atom": 57}, "measured": ["The measured net moment is 2.78 μB per formula unit, for the crystal whose published structure has space group P6_3/mmc (quoted by Kalliecharan et al., arXiv:1910.00124, 2019).", "A measured moment includes the orbital part, which a calculation without spin–orbit coupling leaves out.", "Measured on MnCoGe (Pnma): net moment 1.38 μB/atom.", "Measured on MnCoGe (Pnma): net moment 1.29 μB/atom.", "Measured on MnCoGe (TiNiSi type, Pnma): saturation moment per atom 1.38 μB (approximate)."], "notes_on_the_results": {"notes": ["The crystal's structure is within 0.1 Å of space group P6_3mc.", "The crystal's relaxation began in space group P6_3/mmc with 6 atoms in the primitive cell, and didn't keep that symmetry.", "The crystal lies 66 meV per atom above another structure of this formula, one built by analogy with a form of MnRhGe, in space group Ima2. That structure has a formation energy of −0.242 eV per atom and 12.9 Å³ per atom, and is listed with 18 atoms in its primitive cell. On its own mesh of k-points, that structure's gap is zero in r²SCAN (a full calculation may find another magnetic order).", "Another structure of this formula, one from the Materials Project in space group Pnma, lies 45 meV per atom below the crystal.", "The magnetic order is undecided, since the lowest states are too close to rank with confidence.", "Against the structure on which the magnetic orders were first compared, the lowest one's relaxation strains the crystal by up to 1.4% and shifts atoms by up to 0.14 Å."]}, "run_times": {"relaxation_and_ground_state": ["r²SCAN single point, 9 runs (6 atoms, spin-polarised): from 8 s (180 k-points) to 35 s (800 k-points, light settings) on 4 vCPUs (AMD EPYC), summing to 3.5 min.", "r²SCAN single point, 7 runs (spin-polarised): from 13 s to 51 s (both of those: 12 atoms, 400 k-points, light settings) on 16 vCPUs, summing to 4.0 min.", "r²SCAN relaxation (6 atoms, 648 k-points, spin-polarised, 8 steps): 1.9 min on 4 vCPUs (AMD EPYC).", "r²SCAN relaxation, 3 runs (12 atoms, spin-polarised): from 56 s (240 k-points, 5 steps) to 11 min (243 k-points, 17 steps) on 16 vCPUs, summing to 14 min.", "r²SCAN relaxation, with its SCF unconverged (12 atoms, 243 k-points, spin-polarised): 40 s on 16 vCPUs (AMD EPYC).", "r²SCAN single point with band energies (12 atoms, 720 k-points, bands at 172 k-points, spin-polarised): 53 s on 16 vCPUs (AMD EPYC).", "Together these used 5.6 vCPU-hours."]}}